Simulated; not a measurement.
{"formula": "Cu7Ge3", "space_group": "C2/m", "property": "electric field gradients and quadrupole couplings", "method": {"name": "r²SCAN", "program": "dft", "known_error": "In our tests on 74 crystals, 83 quadrupole couplings of various elements lay typically 10% from the measured ones, and within 25% four times in five, though small ones can be far off."}, "notes": ["The gradients are for atoms at rest. Vzz is the tensor's principal value of largest size. A coupling is the size of eQVzz/h, for the isotope's tabulated quadrupole moment Q (Stone, IAEA, INDC(NDS)-0833, 2021). A site's number counts its element's sites in the structure's order."], "caution": "Some of these results are doubtful; see the notes after them.", "structure": {"cell": {"a": 13.433, "b": 3.686, "c": 5.265, "beta": 101.75}, "sites": [["Cu", "2a", 0, 0, 0], ["Cu", "4i", 0.2014, 0, 0.6089], ["Cu", "4i", 0.3992, 0, 0.1937], ["Cu", "4i", 0.4042, 0, 0.6947], ["Ge", "2c", 0, 0, 0.5], ["Ge", "4i", 0.1935, 0, 0.1203]], "relaxed_in": "r²SCAN", "starting_structure": "a calculated one from the Alexandria database"}, "values": {"sites": {"Cu1": {"Vzz_1e21_V_per_m2": -2.08, "asymmetry": 0.43, "Vzz_axis": "along b", "isotope": "63Cu", "quadrupole_coupling_size_MHz": 11.1, "highest_NQR_line_MHz": 5.71}, "Cu2": {"Vzz_1e21_V_per_m2": 1.21, "asymmetry": 0.15, "Vzz_axis": "towards a neighbouring Ge", "isotope": "63Cu", "quadrupole_coupling_size_MHz": 6.45, "highest_NQR_line_MHz": 3.24}, "Cu3": {"Vzz_1e21_V_per_m2": -1.6, "asymmetry": 0.12, "Vzz_axis": "at 61° to its shortest bond (to Cu)", "isotope": "63Cu", "quadrupole_coupling_size_MHz": 8.51, "highest_NQR_line_MHz": 4.27}, "Cu4": {"Vzz_1e21_V_per_m2": -1.86, "asymmetry": 0.01, "Vzz_axis": "at 90° to its shortest bond (to Ge)", "isotope": "63Cu", "quadrupole_coupling_size_MHz": 9.89, "highest_NQR_line_MHz": 4.95}, "Ge1": {"Vzz_1e21_V_per_m2": 1.45, "asymmetry": 0.27, "isotope": "73Ge", "quadrupole_coupling_size_MHz": 6.87, "highest_NQR_line_MHz": 1.14}, "Ge2": {"Vzz_1e21_V_per_m2": 3.25, "asymmetry": 0.56, "isotope": "73Ge", "quadrupole_coupling_size_MHz": 15.4, "highest_NQR_line_MHz": 2.5}}}, "ground_state": {"method": "r²SCAN", "program": "dft", "energy_above_hull_meV_per_atom": 87, "magnetic_order": "none"}, "notes_on_the_results": {"notes": ["By Löwdin's projections, Cu1's d orbitals hold 9.75 electrons, and dxy + dx²−y² − (dxz + dyz)/2 − dz² is −0.04, with z along the axis of Vzz; Cu3's d orbitals hold 9.75 electrons, and dxy + dx²−y² − (dxz + dyz)/2 − dz² is −0.03, with z along the axis of Vzz; Cu4's d orbitals hold 9.75 electrons, and dxy + dx²−y² − (dxz + dyz)/2 − dz² is −0.05, with z along the axis of Vzz. These counts move charge from anions to cations, so they compare only between sites with like neighbours, and to about 0.03 electron. A positive imbalance makes Vzz more positive, but uneven p orbitals, which aren't counted, often outweigh it.", "At Ge1 and Ge2, a coarser mesh of k-points may change the gradient by up to a quarter, or by 0.04 × 10²¹ V/m² where it is small."]}, "run_times": {"this_property": ["r²SCAN single point with electric field gradients, 2 runs (10 atoms): 38 s (1,600 k-points) and 75 s (3,456 k-points) on 16 vCPUs (AMD EPYC).", "r²SCAN single point (10 atoms, 756 k-points): 26 s on 16 vCPUs (AMD EPYC).", "Together these used 37 vCPU-minutes."]}}